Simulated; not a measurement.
{"formula": "SrCu2O2", "space_group": "I4_1/amd", "property": "point defect", "of": {"defect": "interstitial O"}, "method": {"name": "r²SCAN supercell at one k-point, searched from several starting structures in PBEsol, corrected for its size, and set against HSE06's band edges", "program": "VASP 6.6.1, with our DFT code for the band edges and the permittivity, and pydefect 0.10.1 for the correction", "known_error": "This sort of defect wasn't checked systematically, but donors' levels deeper than 0.1 eV were 0.4 eV from measured ones on average, and anion vacancies' 0.6 eV; formation energies were 0.5 eV off for Schottky and Frenkel pairs, nearly all in halides, and a like calculation of neutral oxygen vacancies was 0.8 eV off."}, "notes": ["Charges from 0 to −2 were calculated, in a supercell of 50 atoms whose images lie 9.8 Å apart. There, at one mean-value k-point, away from Γ, VASP relaxed ten defect structures with PBEsol, and then, with r²SCAN, the best at each charge that the defect held. A relaxation stops, often at its first step in the second functional, once it is predicted to gain under 4 meV more in the first or 8 meV in the second, and that gain is counted. One that runs out of steps may have up to 50 meV left. The size correction (after Kumagai and Oba) uses a static permittivity of 8.8 to 15.9 by axis.", "Each charge's spin was chosen in PBEsol, at a k-point that splits degenerate levels, so a higher one may be the true one. Only its likeliest places were calculated, so a lower one may have been missed. Only the nearest neighbours are listed, so longer bonds may be left out. HSE06 often makes so wide a gap too narrow, by a few tenths of an eV or, in the widest, by over 2 eV, so levels may lie further from one edge or both than is given, and one just inside the true gap may be missed. The edges' error also passes into the formation energies of charged states, and of those with a shallow or localised carrier.", "The remaining notes are on the crystal's structure and ground state.", "r²SCAN binds monovalent Cu in oxides too weakly against divalent Cu and the metal, by about 0.1 eV for each Cu atom in our test against measurement. So it makes Cu₂O unstable against CuO and Cu, though the real one is stable.", "r²SCAN puts Cu's and Ag's filled d levels too high, so such a compound's gap is typically 0.8 to 1.5 eV too narrow, and can close."], "caution": "Some of these results are doubtful; see the notes after them.", "values": {"host_band_gap_eV": 3.19, "stable_charges": null, "transition_levels": [{"charges": "0/-1", "above_valence_band_eV": null, "below_conduction_band_eV": null}, {"charges": "-1/-2", "above_valence_band_eV": 2.61, "below_conduction_band_eV": 0.58}], "formation_energy_with_fermi_level_at_valence_band_top_eV": {"0": null, "-1": 2.77, "-2": 5.38}, "formation_energy_with_fermi_level_in_mid_gap_eV": 1.17, "growth_for_these_energies": {"favours_the_defect": "most", "chemical_potentials_from_elements_at_0_K_eV": {"O": -1.54}, "in_equilibrium_with": ["the phases into which the crystal would decompose, in its place", "solid SrCuO₂ from the Materials Project", "solid CuO from the Materials Project"]}, "opposite_growth": {"chemical_potentials_from_elements_at_0_K_eV": {"O": -1.62}, "in_equilibrium_with": ["the phases into which the crystal would decompose, in its place", "elemental Cu", "solid Sr₂CuO₃ from the Materials Project"], "adds_to_formation_energy_eV": 0.08}, "unpaired_electrons": {"0": 0, "-1": 1, "-2": 0}}, "structure": {"origin_choice": 2, "cell": {"a": 5.459, "c": 9.795}, "sites": [["Sr", "4a", 0, 0.75, 0.125], ["Cu", "8d", 0, 0, 0.5], ["O", "8e", 0, 0.25, 0.1251]], "relaxed_in": "r²SCAN", "starting_structure": "a calculated one from the Materials Project"}, "ground_state": {"method": "r²SCAN", "program": "our DFT code", "energy_above_hull_meV_per_atom": 29, "magnetic_order": "none"}, "notes_on_the_results": {"notes": ["Aligned by the mean electrostatic potential, HSE06's valence-band top lies 0.92 eV below r²SCAN's, and its conduction-band bottom 0.12 eV above r²SCAN's, whose gap is 2.15 eV with the supercell's settings. Unless it is said below, a deep level stays put while those edges move, so its depth changes by that edge's shift.", "At a charge of −2, it has 2 Cu at 1.91 to 1.98 Å and 2 Sr at 2.20 to 2.30 Å, and one O atom has moved 0.9 Å away from it. At a charge of −1, with one unpaired electron and 75% of the atoms' spin on two Cu and one O, it has 2 Cu at 1.90 to 1.94 Å and 2 Sr at 2.33 to 2.53 Å, and 2 O atoms have moved 0.6 to 0.7 Å away from it. At a charge of 0, it has 2 Cu at 1.86 to 1.89 Å and 2 Sr at 2.46 to 2.60 Å.", "These energies put the crystal 29 meV per atom above its competing phases of other formulas, which is within the functional's error, so it is taken as level with them, which narrows the chemical potentials' range or fixes them. From its element at 0 K, whatever else that would form, it costs 1.54 eV less.", "The following capture's numbers are only for information, and aren't settled, since the energy of one of its two charges isn't. At a charge of 0 the defect can capture an electron from the conduction-band bottom, which frees 1.66 eV. The atoms then move, by 3.4 amu^½ Å in mass-weighted distance, and give 0.44 eV to phonons, so the emission peaks at 1.22 eV. Of that relaxation, 0.19 eV is the correction for the cell's size, mostly for the ions' polarisation beyond it. The motion and its forces are only those within the cell. By the forces that set off that motion, the phonons' mean energy is 43 meV. That makes the band 0.32 eV wide at half its height in the cold, and 0.39 eV at 300 K. The classical barrier to capture and the Huang–Rhys factor are too sensitive to the small forces that were left on the initial structure to be given. Any error in HSE06's gap passes into these energies. Stiff modes rule the phonons' mean energy, so a Huang–Rhys factor made from it would be a lower bound. In our tests in GaN, this method's emission peaks were 0.15 to 0.9 eV too low.", "No run was made at a positive charge, since the search stops where PBEsol shows no level of the defect's own for more holes, so such a state isn't ruled out. Not every starting structure settled in the search for a distortion that traps a hole at a charge of −2, so a lower state at a charge of −1 may have been missed.", "This method gives each carrier all of its band edge's move from r²SCAN to HSE06, or none of it, though a carrier may really take a part. Carriers that several atoms near the defect share are given none, which may leave the calculated state too low at a charge of 0. So the energy at a charge of 0 turns on that, and isn't settled. That leaves the list of stable charges and the level (0/−1) unsettled.", "These further numbers aren't settled. At a charge of −1 the search for a trapped hole found one that is bound by 2.27 eV, but without the hole that structure relaxes in PBEsol to 0.19 eV below the counted one at −2. The distortion that traps the hole costs 0.43 eV, so that its light would peak at 0.49 eV.", "These numbers aren't settled, and are only for information. The charges that came out stable are 0, −1 and −2. With the Fermi level at the valence-band top, the formation energy came out at 1.23 eV at a charge of 0. Counted from the valence-band top, the runs put the level (0/−1) at 1.53 eV.", "O₂ is taken as no richer than at 1000 K and 1 bar, and all else is at 0 K. With the Fermi level less than 0.50 eV below the conduction-band bottom its energy is below zero, so it would form until it had pushed the Fermi level back."]}, "run_times": {"this_property": ["Our DFT code, r²SCAN single point (10 atoms, 75 k-points): 5 s on 4 vCPUs (Intel Xeon Platinum 8488C).", "Our DFT code, HSE06 single point (10 atoms, 75 k-points): 12 s on 16 vCPUs (AMD EPYC).", "Our DFT code, r²SCAN single point with band energies (10 atoms, 147 k-points, bands at 4 k-points): 7 s on 4 vCPUs (AMD EPYC).", "Our DFT code, r²SCAN DFPT Γ-point phonons, permittivity and Born charges with their ground state (10 atoms, 5×5×5 k-mesh, further k-points of its own for the field's response): 24 s on 16 vCPUs (AMD EPYC).", "pydefect, finite-size charge corrections, 14 runs: 2 to 3 s each on 4 vCPUs, summing to 31 s.", "Its runs, timed or not, include those on the perfect crystal, and any on an element, but not those behind its hull of competing phases."]}}